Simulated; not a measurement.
{"material": "amorphous In₇₆Si₂₄ oxide", "family": "amorphous oxide semiconductors", "design": {"base": "In", "second": "Si", "second_percent": 24, "third": null, "third_percent": 0, "fourth": null, "fourth_percent": 0}, "nominal_atomic_percent": {"In": 29.01, "O": 61.83, "Si": 9.16}, "method": "One cell of this glass, which learned potentials quenched from the melt and DFT then relaxed. One cell's values scatter about the glass's. Springs kept the hot anions from pairing. So fast a quench leaves more disorder than a real glass has, and the composition may really crystallise or unmix. VASP then calculated the cells in r²SCAN+rVV10 at one k-point, without spin. A cell counts as relaxed if no force is over 0.15 eV/Å. A learned potential proposes how the ions follow a strain or a field, and directions in which it slides are pinned. That can leave one cell's modulus a fifth too high. The moduli are Voigt's averages, an upper bound. Neighbours are counted within 1.32 times the cation's usual distance to its three nearest anions, and their means are over the cations. The mean bond length averages each kind of bond's median. The formation energy is from the elements' crystals and molecules, whose runs had their own cutoff and k-meshes, with no correction. The electrons' responses are plain r²SCAN's. ε∞ is from our DFT code, by perturbation theory on a 3×3×3 mesh, with the cells as VASP had relaxed them. The ions' part of κ is VASP's, with Born charges from a finite field at one k-point. The spectrum is VASP's, of independent electrons on a 3×3×3 mesh, with the empty bands raised by HSE06's shift. Tauc's line is fitted where α is 30,000 to 200,000 per cm, and no gap is given where it ends well below the cells' lowest transitions. The index is at 633 nm, from our DFT code's ε∞, with that spectrum's dispersion.", "check_against_measurements": {"summary": "Against measurements on dense films and bulk glasses of oxides and oxynitrides, this method's mean error, and its root-mean-square error in a change, were: density 1% low and 5% (45 cases); Young's modulus 18% low and 21% (29 cases); index 1% high and 3% (34 cases); dielectric constant κ 3% low and 37% (76 cases); Tauc gap 13% low and 23% (31 cases, and 1 with no value). Over amorphous materials of all sorts, they were 1% high and 2% for 50 bond lengths, and 1% high and 13% for 53 coordination numbers. No formation energy or thermal conductivity was compared. Those cases had ε∞ from VASP's finite field at one k-point, so the index and κ with our DFT code's ε∞ haven't been compared with measurements.", "properties": {"density": {"bar": "met", "least_change_taken_as_resolved": "12%"}, "Young's modulus": {"bar": "missed, with an error in a change of 21% (23% among films), against a bar of 11% and 64% for predicting no change", "least_change_taken_as_resolved": "26%"}, "refractive index": {"bar": "missed, with an error in a change of 4.1% among films, against a bar of 3.5% and 19% for predicting no change", "least_change_taken_as_resolved": "7%"}, "dielectric constant κ": {"bar": "missed, with an error in a change of 37% (45% among films), against a bar of 15% and 90% for predicting no change", "least_change_taken_as_resolved": "57%"}, "mean bond length": {"bar": "missed, with an error in a change of 2.7% among films, against a bar of 2% and 22% for predicting no change", "least_change_taken_as_resolved": "4%"}, "mean coordination number": {"bar": "missed, with an error in a change of 13% (15% among films), against a bar of 10% and 69% for predicting no change", "least_change_taken_as_resolved": "17%"}}}, "atoms_in_the_cell": {"In": 30, "O": 63, "Si": 9}, "density_g_per_cm3": 5.99, "youngs_modulus_gpa": 101.864, "mean_coordination": 5.256, "mean_bond_length_angstrom": 2.059, "formation_energy_ev_per_atom": -2.105, "static_dielectric_constant": 16.903, "refractive_index": 2.007, "bulk_modulus_gpa": 110.013, "shear_modulus_gpa": 37.848, "electronic_dielectric_constant": 3.871, "hse06_gap_between_levels_at_gamma_ev": 2.803, "failures": [], "structure_from_the_learned_potential": {"cubic_cell_side_angstrom": 10.954, "positions_angstrom": {"In": [[0.99, 4.579, 4.493], [8.149, 9.119, 9.423], [2.603, 3.032, 1.289], [10.109, 3.952, 7.401], [3.827, 1.8, 4.272], [10.49, 2.304, 3.283], [8.646, 5.548, 3.348], [5.76, 8.033, 7.276], [9.834, 7.801, 0.958], [9.554, 0.904, 8.362], [4.47, 4.809, 5.418], [6.222, 10.083, 4.899], [0.784, 1.022, 5.811], [3.871, 7.927, 3.314], [4.987, 0.072, 1.614], [1.87, 10.596, 2.949], [1.894, 1.349, 8.981], [4.037, 4.484, 9.853], [0.566, 8.797, 8.043], [8.118, 2.056, 5.707], [0.288, 5.956, 9.815], [0.174, 7.99, 4.307], [6.595, 1.678, 10.14], [10.016, 3.02, 0.282], [2.986, 9.528, 6.253], [7.418, 2.794, 2.149], [5.334, 2.23, 7.255], [9.015, 10.512, 3.021], [7.857, 5.102, 9.748], [2.433, 8.744, 0.194]], "O": [[1.445, 2.596, 4.407], [5.22, 10.814, 10.336], [9.96, 3.428, 5.312], [10.326, 8.626, 6.08], [3.912, 0.977, 8.231], [2.059, 5.277, 10.895], [7.604, 9.046, 7.091], [1.451, 10.552, 7.325], [9.608, 0.852, 1.374], [0.614, 2.567, 1.465], [2.122, 8.712, 4.285], [0.465, 2.138, 7.617], [2.442, 5.568, 5.647], [10.943, 6.047, 1.103], [9.292, 3.818, 2.34], [4.786, 3.525, 3.62], [4.39, 9.445, 8.005], [8.176, 7.259, 2.21], [5.826, 5.716, 10.118], [2.645, 0.238, 4.976], [7.9, 6.004, 5.147], [3.551, 9.536, 1.916], [7.389, 9.795, 1.782], [3.833, 2.948, 6.067], [2.67, 10.39, 9.816], [3.909, 7.574, 10.241], [2.826, 2.752, 10.192], [5.339, 0.439, 3.639], [4.315, 4.386, 1.161], [4.728, 8.689, 5.528], [2.111, 7.678, 7.156], [6.38, 8.067, 9.311], [5.672, 3.197, 9.044], [9.474, 0.319, 6.27], [3.152, 1.29, 2.273], [9.684, 9.699, 8.131], [10.624, 6.053, 4.029], [0.033, 0.321, 3.882], [7.96, 3.262, 10.902], [3.313, 5.388, 8.105], [2.248, 7.288, 1.812], [6.699, 4.766, 2.411], [8.974, 6.956, 10.111], [7.879, 0.274, 9.442], [8.352, 1.588, 3.655], [5.769, 6.02, 6.685], [10.872, 0.991, 10.068], [6.655, 3.762, 5.967], [0.828, 7.952, 9.928], [0.63, 5.575, 7.665], [5.938, 7.718, 0.942], [8.215, 5.294, 7.669], [9.685, 9.611, 10.877], [4.528, 5.96, 3.508], [1.924, 4.755, 2.567], [8.546, 2.574, 7.725], [8.27, 9.639, 4.783], [5.962, 8.394, 3.41], [5.993, 1.791, 1.151], [10.064, 4.285, 9.579], [10.357, 8.897, 2.655], [1.002, 10.353, 1.01], [6.446, 0.851, 6.202]], "Si": [[10.563, 10.907, 0.39], [6.9, 8.284, 2.118], [5.071, 4.722, 2.553], [4.149, 10.58, 9.135], [1.607, 5.856, 1.418], [9.0, 9.615, 6.342], [5.453, 7.289, 10.421], [2.162, 6.035, 7.216], [7.227, 5.256, 6.372]]}}, "structure_relaxed_by_dft": {"cubic_cell_side_angstrom": 10.926, "positions_angstrom": {"In": [[0.959, 4.58, 4.508], [8.064, 9.145, 9.637], [2.647, 2.978, 1.33], [10.026, 3.946, 7.39], [4.012, 1.709, 4.301], [10.477, 2.261, 3.247], [8.646, 5.534, 3.39], [5.664, 7.986, 7.29], [9.887, 7.724, 0.906], [9.511, 0.862, 8.337], [4.475, 4.794, 5.369], [6.265, 9.944, 4.968], [0.778, 1.03, 5.799], [3.891, 7.917, 3.37], [5.073, 10.912, 1.6], [1.92, 10.589, 2.977], [1.858, 1.359, 8.959], [4.041, 4.454, 9.843], [0.432, 8.751, 8.036], [8.082, 2.055, 5.68], [0.58, 5.836, 9.72], [0.137, 8.037, 4.272], [6.595, 1.727, 10.119], [10.028, 3.14, 0.3], [2.926, 9.504, 6.251], [7.434, 2.798, 2.142], [5.307, 2.251, 7.251], [8.987, 10.469, 2.929], [7.838, 5.178, 9.756], [2.398, 8.749, 0.228]], "O": [[1.359, 2.599, 4.406], [5.208, 10.796, 10.29], [9.842, 3.502, 5.299], [10.252, 8.55, 6.084], [3.87, 1.0, 8.208], [2.196, 5.271, 10.925], [7.376, 9.109, 6.813], [1.343, 10.509, 7.335], [9.593, 0.872, 1.363], [0.645, 2.53, 1.427], [2.093, 8.729, 4.283], [0.44, 2.165, 7.583], [2.468, 5.587, 5.598], [0.026, 5.927, 1.02], [9.314, 3.822, 2.337], [4.872, 3.48, 3.609], [4.339, 9.453, 7.947], [8.213, 7.222, 2.206], [5.775, 5.727, 10.024], [2.677, 0.279, 5.026], [7.843, 6.053, 5.153], [3.578, 9.483, 1.928], [7.361, 9.702, 1.625], [3.815, 2.95, 6.028], [2.641, 10.366, 9.79], [3.857, 7.59, 10.225], [2.781, 2.76, 10.176], [5.414, 0.299, 3.631], [4.375, 4.311, 1.153], [4.636, 8.579, 5.491], [2.046, 7.683, 7.145], [6.301, 8.126, 9.3], [5.642, 3.208, 9.033], [9.416, 0.293, 6.265], [3.231, 1.267, 2.327], [9.444, 9.562, 8.092], [10.62, 6.079, 3.982], [0.055, 0.275, 3.884], [7.96, 3.319, 10.868], [3.214, 5.395, 8.141], [2.192, 7.281, 1.854], [6.74, 4.775, 2.409], [8.748, 7.069, 10.175], [7.87, 0.296, 9.494], [8.347, 1.576, 3.632], [5.717, 5.988, 6.707], [10.852, 1.013, 10.016], [6.642, 3.772, 5.95], [0.787, 7.883, 9.913], [0.608, 5.555, 7.558], [5.899, 7.599, 0.966], [8.182, 5.303, 7.674], [9.773, 9.605, 10.838], [4.523, 5.926, 3.478], [1.944, 4.709, 2.59], [8.481, 2.542, 7.73], [8.343, 9.594, 4.669], [6.005, 8.345, 3.406], [6.038, 1.74, 1.167], [10.075, 4.368, 9.549], [10.37, 8.88, 2.561], [1.068, 10.407, 1.024], [6.361, 0.898, 6.125]], "Si": [[10.594, 0.002, 0.39], [6.908, 8.196, 2.09], [5.111, 4.693, 2.542], [4.115, 10.569, 9.107], [1.626, 5.821, 1.458], [8.924, 9.563, 6.295], [5.401, 7.283, 10.391], [2.145, 6.045, 7.152], [7.193, 5.269, 6.374]]}}, "run_times": ["r²SCAN response to a field in our DFT code, 4 runs (97 to 102 atoms): 25 to 30 s each on one H100."]}